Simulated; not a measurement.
{"formula": "Na3BP2", "space_group": "P2_1/c", "property": "point defect", "of": {"defect": "interstitial P"}, "method": {"name": "HSE06 supercell at one k-point, with the atoms held where r²SCAN left them after a search in PBEsol, and corrected for its size", "program": "VASP 6.6.1, with our DFT code for the band gap and the permittivities, and pydefect 0.10.1 for the correction"}, "notes": ["Charges from +3 to −3 were calculated, in a supercell of 72 atoms whose images lie 11.6 Å apart. There, at one mean-value k-point, away from Γ, VASP relaxed 25 defect structures with PBEsol, and then, with r²SCAN, the best at each charge that the defect held. A relaxation stops, often at its first step in the second functional, once it is predicted to gain under 4 meV more in the first or 8 meV in the second, and that gain is counted. One that runs out of steps may have up to 50 meV left. The size correction (after Kumagai and Oba) uses a static permittivity of 7.0 to 12.3 by axis.", "Each charge's spin was chosen at a k-point that splits degenerate levels, and in PBEsol unless another came close there, so a higher one may be the true one. Only its likeliest places were calculated, so a lower one may have been missed. Only the nearest neighbours are listed, so longer bonds may be left out.", "The remaining notes are on the crystal's structure and ground state.", "The gap in r²SCAN is typically 20 to 30% too narrow, by our tests."], "caution": "Some of these results are doubtful; see the notes after them.", "values": {"host_band_gap_eV": 2.61, "stable_charges": [1, 0, -1], "transition_levels": [{"charges": "+1/0", "above_valence_band_eV": 0.45, "below_conduction_band_eV": 2.16}, {"charges": "0/-1", "above_valence_band_eV": 1.2, "below_conduction_band_eV": 1.4}]}, "structure": {"cell": {"a": 6.97, "b": 9.227, "c": 9.112, "beta": 110.91}, "sites": [["Na", "4e", 0.2226, 0.0258, 0.3898], ["Na", "4e", 0.2417, 0.0676, 0.9761], ["Na", "4e", 0.2628, 0.7144, 0.1823], ["B", "4e", 0.226, 0.1715, 0.6821], ["P", "4e", 0.002, 0.7241, 0.3644], ["P", "4e", 0.4475, 0.0605, 0.732]], "relaxed_in": "r²SCAN", "starting_structure": "a measured one from the Crystallography Open Database"}, "ground_state": {"method": "r²SCAN", "program": "our DFT code", "energy_above_hull_meV_per_atom": 6, "magnetic_order": "none"}, "notes_on_the_results": {"notes": ["VASP then ran HSE06 on five of the defect's structures and on the perfect cell, with the atoms held. Those are the states that were stable in r²SCAN or might become so, and the hybrid hasn't tested any other charge. The valence-band top is the perfect cell's highest level, moved by r²SCAN's step from its k-point to the true top, and the gap of 2.6 eV is HSE06's by our DFT code.", "As the Fermi level rises through the gap, the defect's charge goes from +1 to 0, then −1. (+1/0) lies 0.45 eV above the valence-band top and 2.16 eV below the conduction-band bottom. (0/−1) lies 1.20 eV above the valence-band top and 1.40 eV below the conduction-band bottom.", "Counting from the valence-band top, the study from r²SCAN's energies, in the same gap, has (+1/0) at 0.36 eV; (0/−1) at 1.21 eV.", "At a charge of −1, it has 1 B at 1.87 Å, 1 P at 2.27 Å and 3 Na at 2.72 to 2.77 Å. At a charge of 0, with one unpaired electron and 80% of the atoms' spin on two P, it has 1 B at 1.91 Å, 1 P at 2.18 Å and 1 Na at 2.80 Å. At a charge of +1, it has 1 B at 2.07 Å, 2 P at 2.17 to 2.35 Å and 2 Na at 2.87 to 2.96 Å, and one Na atom has moved 1.0 Å away from it.", "HSE06 often makes so wide a gap too narrow, by a few tenths of an eV or, in the widest, by over 2 eV, so levels may lie further from one edge or both than is given, and one just inside the true gap may be missed.", "The remaining notes are on the crystal's structure and ground state.", "An estimate puts this formula's other structure higher. It rests on a stored DFT result in our DFT code's r²SCAN+rVV10, shifted by a fit to the scale of our DFT code's r²SCAN. Only the shift depends on a structure that a learned potential relaxed."], "on_the_method": {"known_error": "This sort of defect wasn't checked systematically, but donors' levels deeper than 0.1 eV were 0.3 eV from measured ones on average, and anion vacancies' 0.5 eV."}}, "run_times": {"this_property": ["Our DFT code, r²SCAN single point (24 atoms, 20 k-points): 23 s on 4 vCPUs (AMD EPYC 7R43).", "Our DFT code, HSE06 single point with band energies (24 atoms, 20 k-points, bands at 4 k-points): 3.0 min on 32 vCPUs (Intel Xeon).", "Our DFT code, r²SCAN single point with band energies (24 atoms, 40 k-points, bands at 4 k-points): 9 s on 16 vCPUs (AMD EPYC).", "Our DFT code, r²SCAN DFPT Γ-point phonons, permittivity and Born charges with their ground state (24 atoms, 24 k-points, further k-points of its own for the field's response): 60 s on 16 vCPUs (AMD EPYC).", "pydefect, finite-size charge corrections, 32 runs: 2 to 3 s each on 4 vCPUs, summing to 66 s.", "Its runs, timed or not, include those on the perfect crystal, and the semilocal search for the defect's structures."]}}